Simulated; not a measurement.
{"formula": "AgPN2", "space_group": "I-42d", "property": "quasiparticle band gap", "method": {"name": "G₀W₀ from r²SCAN with the DFT code's correction for the incomplete basis, without phonons or spin–orbit coupling, but for the values that name the coupling", "program": "The DFT code, with the basis correction from", "known_error": "In our tests on 29 compounds of Ag, G₀W₀ from r²SCAN with the basis correction and the self-energy's diagonal alone missed 16 measured band gaps by 0.2 eV on average (by 7% in the median) and by 0.4 at worst, and was too wide in 4 and too narrow in 12. It lay from 0.27 eV below to 0.70 eV above the 13 measured optical gaps, which excitons can lower, and differed from them by 9% in the median. Spin–orbit coupling was included in those tests."}, "notes": ["For the gap with spin–orbit coupling, each band edge is moved as the coupling moves it in r²SCAN.", "Excitons absorb light below this gap: by some tens of meV in a covalent semiconductor, by up to several tenths of an eV in an oxide, and by 1 to 4 eV where molecular ions or separate groups, such as NO₂⁻ or VO₄³⁻, hold them.", "Coordinates of k are in the reciprocal axes of the conventional cell."], "values": {"band_gap_eV": 3.7, "gap_type": "indirect", "valence_top_at": "near k = (0.37, 0.37, 0)", "conduction_bottom_at": "Γ", "least_direct_gap_eV": 4.52, "least_direct_gap_at": "Γ", "numerical_error_eV": 0.25, "quasiparticle_weight_at_valence_top": 0.79, "quasiparticle_weight_at_conduction_bottom": 0.82, "gap_between_the_same_states_in_r²SCAN_eV": 2.36, "gap_between_the_same_states_with_bare_exchange_eV": 10.9, "band_gap_with_spin_orbit_eV": 3.63, "least_direct_gap_with_spin_orbit_eV": 4.41}, "structure": {"cell": {"a": 4.868, "c": 7.447}, "sites": [["Ag", "4a", 0, 0, 0], ["P", "4b", 0, 0, 0.5], ["N", "8d", 0.3785, 0.25, 0.125]], "relaxed_in": "r²SCAN", "starting_structure": "a calculated one from the Alexandria database"}, "ground_state": {"method": "r²SCAN", "program": "dft", "energy_above_hull_meV_per_atom": 114, "band_gap_eV": 2.36, "magnetic_order": "none"}, "notes_on_the_results": {"notes": ["On 64 k-points, with the screening and the empty bands cut off at 100 eV, G₀W₀'s gap is an unconverged 3.23 eV between the final edge states. Extrapolating the mesh, from 27 and 64 points, changes that by +0.01 eV. The DFT code's own correction for the incomplete basis, taken from two further runs on that finer mesh, one without it and one with it and with the program's own choice of bands and screening cutoff, changes it by +0.47 eV. An edge lies between the mesh's points, where the correction is interpolated. The numerical error is about ±0.25 eV, mostly from the basis. The basis's share of that error isn't measured for this crystal, but is taken as 40% of the correction, and at least 0.25 eV.", "The compact d levels of Ag converge very slowly with the basis in GW, so where they form a band edge, the gap rests on the DFT code's correction for that basis, and may be off by a few tenths of an eV.", "As is usual, this G₀W₀ takes only the self-energy's diagonal, and linearises the quasiparticle equation. The weights Z are from the runs without the basis correction.", "The DFT code gives the quasiparticle levels and their correction for the basis, and our own scripts extrapolate them in k-points and interpolate them onto a denser mesh of k-points."]}, "run_times": {"this_property": ["G₀W₀@r²SCAN quasiparticle energies with their ground state, 2 runs (8 atoms, 234 bands, 100 eV screening cutoff): 8 s (3×3×3 k-mesh) and 18 s (4×4×4 k-mesh) on 4 vCPUs (AMD EPYC).", "r²SCAN single point with band energies, 2 runs (8 atoms, 5×5×5 k-mesh): 4 s (bands at 13 k-points) and 10 s (bands at 1 k-point) on 4 vCPUs.", "G₀W₀@r²SCAN quasiparticle energies without the basis correction, with their ground state (8 atoms, 4×4×4 k-mesh, 234 bands, 100 eV screening cutoff): 40 s on 4 vCPUs (Intel Xeon).", "G₀W₀@r²SCAN quasiparticle energies with the basis correction, with their ground state (8 atoms, 4×4×4 k-mesh, 170 bands, 101 eV screening cutoff): 44 s on 4 vCPUs (Intel Xeon).", "r²SCAN+SOC single point with band energies (8 atoms, 5×5×5 k-mesh, with a search for the band edges over many further k-points): 4 s on 16 vCPUs (AMD EPYC).", "Together these used 9.3 vCPU-minutes."]}}